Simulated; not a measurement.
{"property": "core-level binding energies and their shifts (XPS)", "surface": "hydroxylated α-Al₂O₃(0001), with 15.3 bridging OH per nm²", "species": "What this step leaves on the surface.", "step": "First ligand exchange, on hydroxylated α-Al₂O₃(0001), with 15.3 bridging OH per nm²: Hf(NEt₂)₄ binds at O–H and loses NEt₂ as HNEt₂", "equation": "O–H* + Hf(NEt₂)₄ → O–Hf(NEt₂)₃* + HNEt₂", "notation": "A star marks what is bound to the surface. NEt₂ is diethylamido.", "molecules": ["Hf(NEt₂)₄, tetrakis(diethylamido)hafnium", "HNEt₂, diethylamine"], "structure_from": "r²SCAN+rVV10 in our DFT code relaxed it, after a search with a learned potential. In that functional the step's energy is -1.99 eV, where a negative one is downhill. That doesn't show that the step occurs, and the product may have lower forms.", "series": ["Core levels after a step on several surfaces: Hf(NEt₂)₄ binds at X–H and loses NEt₂ as HNEt₂, changing the surface", "Core levels after a step on hydroxylated α-Al₂O₃(0001), with 15.3 bridging OH per nm²: M(NEt₂)₄ binds at O–H and loses NEt₂ as HNEt₂, changing the central atom M", "Core levels after a step on hydroxylated α-Al₂O₃(0001), with 15.3 bridging OH per nm²: HfL₄ binds at O–H and loses L as HL, changing the ligand L"], "slab": "The slab was cut from the bulk crystal, with 4 Al–O₃–Al layers, of which the lowest is held. Each outer Al was replaced by three H. Its back is bare and relaxed. Here its cell has 49 Al, 84 O, 50 H, Hf, 12 C and 3 N in all, on 1.37 nm², which makes 0.73 of the added species per nm².", "definition": "A binding energy is the energy that takes one electron out of that atom's core shell, with the other electrons relaxed and the nuclei held, as in the main line of an X-ray photoelectron spectrum (XPS). It counts from the clean face's vacuum level, with the substrate's own lines held where they are on the clean face, as spectra are aligned in practice. A measured spectrum counts from the sample's Fermi level, and so lies several eV lower, so it's the distances between the lines here, the substrate's included, that compare with one. A shift is this line less the other, so that a positive one is a higher binding energy. Its initial-state part is the change in the depth of the shell's Kohn–Sham level without a hole, and its final-state part is the rest, which is negative where the hole is better screened. Satellites, multiplets and vibrations are left out.", "method": "Plane-wave PAW DFT in VASP 6.6.1, in r²SCAN, HSE06 and PBEsol, all on that one structure, with a cutoff of 450 eV, real-space projectors, Gaussian smearing of 0.05 eV, the Γ point, and the Coulomb kernel cut off across the vacuum. The PAW files are Al_GW, O, H, Hf_sv_GW, C and N_GW. Each energy is the difference of two self-consistent total energies, with and without the hole (ΔSCF). The hole is spherical and has no spin, and the rest of the core is frozen. The runs have no spin. The electron leaves the slab. Our own classical correction turns the thin slab, with a hole in every cell, into a thick solid with one hole. It treats the hole as a charge in a layered dielectric (after Komsa and Pasquarello, Phys. Rev. Lett. 110, 095505, 2013), whose permittivity is the slab's own answer to a field in r²SCAN. With a hole the bands' fillings are held, with few or no empty bands, so VASP's warnings of too few bands and of their order are expected. The energy is minimised until a step gains under 3 meV, or for at most 16 steps (twice, if those still gain over 30), in PBEsol from the ground state's orbitals, and then in each other functional from the last one's. That aims at the state which grows out of the ground state, though where the hole pulls an empty level down, electrons can drift into it. Charges are Bader's, from critic2, and count the hole's own. They're only a rough guide to a shift, since a hole makes its atom's basin swell, and the border between two atoms of one element moves easily. So a species' gain of Bader electrons overstates what the hole draws from the slab, most of all where its atom is bonded to the surface. A bond here is a distance within about 0.4 Å of the sum of two covalent radii.", "scale": "The calculation gives only differences, so each functional is made to match one measured line of each element, which no shift depends on: Hf 4f7/2 at 14.2 eV from the Fermi level in hafnium (as given by the X-Ray Data Booklet), with HSE06 made to match r²SCAN on HfCl4 gas instead; N 1s at 405.52 eV in NH3 gas (as given by Jana and Herbert, 2023); C 1s at 290.84 eV in CH4 gas (as given by Wang and Chong, 2025); O 1s at 539.9 eV in H2O gas (as given by Ozaki et al., 2016); Al 2p3/2 at 72.7 eV from the Fermi level in aluminium (as given by Preobrajenski et al., 2021), with HSE06 made to match r²SCAN on AlCl3 gas instead. ", "known_errors": "Our lab check was on OH, water and small molecules on oxides, half of them on TiO₂. r²SCAN missed 14 measured shifts between two lines of one element in one sample by 0.30 eV on average, or 11% of their mean size (HSE06 by 0.31 eV and PBEsol by 0.29 eV), and by 1.1 at most, and had the right sign in 14 of the 14 of 0.2 eV or more. It missed 4 distances between lines of unlike elements by 0.34 eV on average, or 0.16% (HSE06 by 0.26 eV and PBEsol by 0.53 eV), and by 0.5 at most. That met our own marks. It had no case like this one, with such a species on this sort of substrate, so these values' errors may be larger. A transition metal's own line in a compound is less sure: r²SCAN missed 6 measured shifts of Ti, Cr, Fe and Co between gases by 0.45 eV on average, or 18% (HSE06 by 0.30 eV). The scale of Hf and Al is set in a metallic crystal, and carries over to other materials less well. On such scales r²SCAN's binding energies of gases were off from measurements by -0.1 to +0.1 eV for Sn, -1.2 to -0.3 eV for Ti, -1.1 to -0.3 eV for Cr, +0.3 to +0.4 eV for Fe and +0.2 to +0.9 eV for Co (at most 0.3%), and no other element was tested. A distance between such a line and another element's has that error too, and shifts between like compounds should be surer. On the molecules by which we chose the PAW files, r²SCAN's shifts differed on average from those of all-electron PySCF, whose whole core relaxes, by 0.04 eV for Hf (2%; 3 molecules; 0.25 eV in the final-state part alone), 0.04 eV for N (1%; 8 molecules; 0.02 eV in the final-state part alone), 0.05 eV for C (1%; 10 molecules; 0.03 eV in the final-state part alone), 0.03 eV for O (2%; 8 molecules; 0.05 eV in the final-state part alone) and 0.15 eV for Al (6%; 6 molecules; 0.09 eV in the final-state part alone). In tests on a few insulators and semiconductors, a line moved by 0.03 eV on average and 0.16 at most with the holes twice as far apart, at the same coverage (21 holes, in PBEsol); by 0.03 eV on average and 0.10 at most with a thicker slab (9 holes, in PBEsol); by 0.01 eV on average and 0.08 at most with a finer k-mesh (15 holes, in PBEsol); by 0.03 eV on average and 0.13 at most with a cutoff of 600 eV and exact projectors (9 holes, in r²SCAN). Between our thin slabs of one compound, the distance of the substrate's own lines from each other varies by up to about 0.4 eV (0.7 in SrTiO₃). No shift of a surface species from a free molecule was checked against measurements, and such a one also has the error of the face's vacuum level. The lines are for this coverage, and include the field of the species in the other cells. In three PBEsol tests outside metals, a quarter of the coverage moved a line by 0.14 to 0.37 eV, or 14 to 27% of the species' change to the vacuum level. A line also depends on its structure: bonds 0.02 Å shorter moved one molecule's Hf 4f by 0.22 eV.", "doubts_on_the_structure": ["Each line's atom is described by its bonds in the structure that was used."], "substrate": {"about": "Its own lines are of a hole on one atom near the clean slab's middle, which is only 4 Å under its outermost atoms, moved by their initial-state shifts to the mean of that element's atoms there.", "binding_energy_eV": {"Al 2p3/2": {"r²SCAN": 77.52, "HSE06": 77.42, "PBEsol": 77.28}, "O 1s": {"r²SCAN": 534.24, "HSE06": 534.16, "PBEsol": 534.34}}, "standard_deviation_of_those_atoms'_levels_in_r²SCAN_eV": {"Al": 0.13, "O": 0.04}, "electronic_permittivity_in_the_slab's_middle_in_r²SCAN": 3.2, "change_of_the_vacuum_level_from_the_clean_face's_in_r²SCAN_eV": 0.59}, "lines": [{"line": "Hf 4f7/2", "atom": "Hf1", "which_is": "Hf in C12H30HfN3, bonded to 3 N, and to 3 O of the surface", "atoms_like_it_with_itself": 1, "bond_lengths_ang": {"N": [2.07, 2.12, 2.14], "surface O": [2.05, 2.36, 2.41]}, "height_over_the_clean_face's_outermost_heavy_atom_ang": 1.8, "binding_energy_eV": {"r²SCAN": 19.47, "HSE06": 19.46, "PBEsol": 19.15}, "shifts": [{"from": "free Hf(NEt2)4's Hf bonded to 4 N", "eV": {"r²SCAN": -0.58, "HSE06": -0.59, "PBEsol": -0.63}, "initial-state_part_in_r²SCAN_eV": 0.01, "final-state_part_in_r²SCAN_eV": -0.59}], "in_r²SCAN": {"bader_charge_without_and_with_the_hole_e": [2.52, 2.55], "species'_gain_of_bader_electrons_with_the_hole": 0.28, "correction_for_the_hole's_images_already_included_eV": 2.54}}, {"line": "N 1s", "atom": "N2", "which_is": "N in C12H30HfN3, bonded to 2 C and Hf", "atoms_like_it_with_itself": 3, "bond_lengths_ang": {"C": [1.45, 1.47], "Hf": [2.07]}, "height_over_the_clean_face's_outermost_heavy_atom_ang": 3.1, "binding_energy_eV": {"r²SCAN": 401.09, "HSE06": 401.11, "PBEsol": 401.28}, "shifts": [{"from": "free Hf(NEt2)4's N bonded to 2 C and Hf", "eV": {"r²SCAN": -1.45, "HSE06": -1.5, "PBEsol": -1.45}, "initial-state_part_in_r²SCAN_eV": -0.8, "final-state_part_in_r²SCAN_eV": -0.65}], "in_r²SCAN": {"bader_charge_without_and_with_the_hole_e": [-1.28, -1.19], "species'_gain_of_bader_electrons_with_the_hole": 0.14, "range_of_the_like_atoms'_initial-state_shifts_from_this_one_eV": [-0.12, 0.06], "correction_for_the_hole's_images_already_included_eV": 2.61}}, {"line": "C 1s", "atom": "C3", "which_is": "C in C12H30HfN3, bonded to 2 H, N and C", "atoms_like_it_with_itself": 6, "bond_lengths_ang": {"H": [1.09, 1.1], "N": [1.47], "C": [1.53]}, "height_over_the_clean_face's_outermost_heavy_atom_ang": 4.5, "binding_energy_eV": {"r²SCAN": 289.17, "HSE06": 289.19, "PBEsol": 289.2}, "shifts": [{"from": "free Hf(NEt2)4's C bonded to 2 H, N and C (the mean of 8 such atoms, at 290.67 eV in r²SCAN, which lie from 290.57 to 290.90)", "eV": {"r²SCAN": -1.5, "HSE06": -1.53, "PBEsol": -1.48}, "initial-state_part_in_r²SCAN_eV": -0.82, "final-state_part_in_r²SCAN_eV": -0.68}], "in_r²SCAN": {"bader_charge_without_and_with_the_hole_e": [0.33, -0.74], "species'_gain_of_bader_electrons_with_the_hole": 0.13, "range_of_the_like_atoms'_initial-state_shifts_from_this_one_eV": [-0.02, 0.37], "correction_for_the_hole's_images_already_included_eV": 2.73}}, {"line": "C 1s", "atom": "C4", "which_is": "C in C12H30HfN3, bonded to 3 H and C", "atoms_like_it_with_itself": 6, "bond_lengths_ang": {"H": [1.09, 1.09, 1.09], "C": [1.53]}, "height_over_the_clean_face's_outermost_heavy_atom_ang": 4.7, "binding_energy_eV": {"r²SCAN": 288.68, "HSE06": 288.69, "PBEsol": 288.71}, "shifts": [{"from": "free Hf(NEt2)4's C bonded to 3 H and C", "eV": {"r²SCAN": -1.3, "HSE06": -1.31, "PBEsol": -1.27}, "initial-state_part_in_r²SCAN_eV": -0.63, "final-state_part_in_r²SCAN_eV": -0.67}], "in_r²SCAN": {"bader_charge_without_and_with_the_hole_e": [0.07, -1.08], "species'_gain_of_bader_electrons_with_the_hole": 0.12, "range_of_the_like_atoms'_initial-state_shifts_from_this_one_eV": [-0.07, 0.15], "correction_for_the_hole's_images_already_included_eV": 2.75}}, {"line": "O 1s", "atom": "O5", "which_is": "surface O bonded to H and 2 Al, and to Hf of the species", "atoms_like_it_with_itself": 2, "bond_lengths_ang": {"H": [0.98], "Al": [1.84, 2.07], "species Hf": [2.36]}, "hydrogen_bonds": ["donated to O, 1.99 Å from the H", "donated to O, 2.15 Å from the H"], "height_over_the_clean_face's_outermost_heavy_atom_ang": 0.1, "binding_energy_eV": {"r²SCAN": 535.7, "HSE06": 535.64, "PBEsol": 535.65}, "shifts": [{"from": "the substrate's own line", "eV": {"r²SCAN": 1.46, "HSE06": 1.48, "PBEsol": 1.31}, "initial-state_part_in_r²SCAN_eV": 1.1, "final-state_part_in_r²SCAN_eV": 0.36}], "in_r²SCAN": {"bader_charge_without_and_with_the_hole_e": [-1.51, null], "range_of_the_like_atoms'_initial-state_shifts_from_this_one_eV": [0.0, 0.21], "correction_for_the_hole's_images_already_included_eV": 2.39}}, {"line": "O 1s", "atom": "O6", "which_is": "surface O bonded to 2 Al, and to Hf of the species", "atoms_like_it_with_itself": 1, "bond_lengths_ang": {"Al": [1.8, 1.9], "species Hf": [2.05]}, "hydrogen_bonds": ["accepted from O, 2.18 Å from the H"], "height_over_the_clean_face's_outermost_heavy_atom_ang": 0.0, "binding_energy_eV": {"r²SCAN": 533.5, "HSE06": 533.43, "PBEsol": 533.63}, "shifts": [{"from": "the substrate's own line", "eV": {"r²SCAN": -0.74, "HSE06": -0.72, "PBEsol": -0.71}, "initial-state_part_in_r²SCAN_eV": -0.53, "final-state_part_in_r²SCAN_eV": -0.21}], "in_r²SCAN": {"bader_charge_without_and_with_the_hole_e": [-1.51, -0.88], "correction_for_the_hole's_images_already_included_eV": 2.41}}], "agreement_of_the_functionals": {"shifts_whose_sign_they_agree_on": 6, "shifts_whose_sign_they_disagree_on": 0, "their_mean_span": "0.06 eV, or 5% of the shifts' mean size"}, "clean_face's_top_atoms'_binding_energies_in_r²SCAN_eV": ["O bonded to H and 2 Al, 0.0 Å deep: 535.89", "O bonded to 4 Al, 2.2 Å deep: 534.48"], "structure": {"about": "In Å, with z along the outward normal. The atoms with lines are numbered, and the rest of the species and the slab's nearest atoms follow.", "cell_ang": [[12.576, 0.0, 0.0], [-6.288, 10.891, 0.0], [0.0, 0.0, 24.0]], "atoms": ["Hf1 0.00 0.00 0.00", "N2 -1.28 0.99 1.29", "C3 -1.00 0.82 2.72", "C4 2.82 0.11 2.88", "O5 1.34 -0.92 -1.71", "O6 -0.27 1.06 -1.74", "C -1.88 3.43 1.38", "C -2.30 2.00 1.04", "C -2.22 0.56 3.60", "H -2.67 4.14 1.12", "H -0.96 3.70 0.84", "H -1.67 3.55 2.45", "H -3.22 1.76 1.58", "H -2.56 1.94 -0.02", "H -0.47 1.70 3.12", "H -0.30 -0.01 2.82", "H -2.84 -0.25 3.19", "H -2.84 1.44 3.71", "H -1.89 0.26 4.60", "C -1.83 -3.64 1.50", "C -1.25 -2.24 1.74", "N -0.04 -1.90 0.99", "C 0.97 -2.92 1.11", "C 1.48 -3.21 2.52", "H -2.00 -3.83 0.44", "H -1.18 -4.43 1.89", "H -2.78 -3.73 2.03", "H -1.09 -2.12 2.83", "H -2.02 -1.50 1.48", "H 1.83 -2.65 0.48", "H 0.62 -3.90 0.72", "H 0.68 -3.57 3.17", "H 2.25 -3.99 2.49", "H 1.90 -2.32 2.98", "C 3.14 2.97 1.17", "C 1.77 2.29 1.14", "N 1.79 0.88 0.72", "C 2.85 0.11 1.35", "H 3.72 2.70 2.06", "H 3.02 4.06 1.20", "H 3.75 2.69 0.31", "H 1.30 2.41 2.13", "H 1.13 2.83 0.44", "H 3.84 0.47 1.03", "H 2.78 -0.92 1.00", "H 3.59 -0.55 3.28", "H 1.85 -0.22 3.24", "H 3.00 1.11 3.28", "H 2.14 -0.35 -1.76", "H 0.75 -3.74 -0.96", "Al 0.76 2.23 -2.63", "H 3.42 3.95 -0.95", "Al 1.69 -2.43 -2.71", "H 2.39 1.49 -0.96", "Al -0.09 -0.29 -3.06", "H -2.43 1.28 -1.84", "H -1.99 3.60 -0.96", "H 3.43 -2.74 -0.94", "H -4.46 2.41 -0.96", "O -2.32 -4.07 -1.79", "O -3.18 0.67 -1.82", "H -1.45 -3.63 -1.78", "O -2.17 3.35 -1.86", "H 4.45 -0.68 -0.95", "O -1.20 -1.20 -1.70", "O 4.89 2.21 -1.79", "H -0.86 -2.10 -1.58", "O 0.37 3.78 -1.78", "H -0.88 5.50 -0.97", "H -3.51 -2.26 -0.93", "O 0.46 -3.49 -1.84", "O 1.08 0.78 -3.97"]}, "run_times": ["the ground state of a slab in VASP, in PBEsol and then r²SCAN and then HSE06, with its answer to a field (199 atoms): 2,963 s on 16 vCPUs (AMD EPYC).", "a core hole of a slab in VASP, in PBEsol and then r²SCAN and then HSE06, 6 runs (199 atoms): 1,286 to 2,323 s each on 16 vCPUs (AMD EPYC, Intel Xeon)."]}